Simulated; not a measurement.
{"property": "capture of carriers at a defect's level", "host": "hexagonal La₂O₃", "formula": "La2O3", "space_group": "P-3m1", "defect": "Bi on a site of La", "symbol": "Bi_La", "level": "(+2/+1)", "series": ["Capture at the levels of Bi_La in hexagonal La₂O₃", "Capture at the (+2/+1) level of Bi_La in hexagonal La₂O₃, alone and with a neighbouring defect", "Capture at the (+2/+1) level of defects on a site of La in hexagonal La₂O₃", "Capture at the (+2/+1) level of Bi on a cation's site, in several hosts"], "method": "Every value is calculated by DFT, and not measured, in our plane-wave PAW DFT code. Each is under its method's name: the screened hybrid HSE06; DD-r²SCAN, which is r²SCAN with a share of 1/ε∞ = 0.225 of unscreened exact exchange; the middle-range hybrid HISS; or plain r²SCAN, whose gap is too narrow. The cell has 120 sites, on r²SCAN's lattice, with one mean-value k-point and smooth cutoffs centred on 510 eV (HSE06 and HISS) and 540 eV (DD-r²SCAN and r²SCAN). Each charge's start came from a search of many sites, shapes and spins in r²SCAN and HSE06. HSE06 relaxed those starts. To find two states that a downhill path joins, one charge's structure is then given the other charge and relaxed. Each method relaxed both states at those spins, and followed each along the line through the minima, with closed shells kept unpolarised. Lower electronic states were searched for at both minima's structures, and not at the other points. The points take a looser SCF tolerance than the default, which moved a test's energy by under 0.2 meV. Where the carrier leaves its orbital on the defect, the difference of the two curves is extended as a straight line. Levels have Kumagai and Oba's correction (Phys. Rev. B 89, 195205), and count from that method's own band edges. The ions beyond the cell are added, as a second vibration that a point charge displaces, to the relaxation energies, Huang–Rhys factors, light, barriers and cross-sections. Cross-sections follow Alkauskas, Yan and Van de Walle (Phys. Rev. B 90, 075202), on each method's anharmonic curves. All take HSE06's electron–phonon coupling with the bands within 26 meV of the edge, uncorrected for the cell's charge, and a point charge's Sommerfeld factor at HSE06's harmonic mean mass. That analysis is by our own code. There is no spin–orbit coupling, dispersion term, vibrational entropy or narrowing of the gap by vibrations.", "lab_check": {"result": "This kind missed most of the marks that were set before it was compared with measurements. Only its levels passed. The figures are HSE06's, mostly for Si, Ge and GaN, and no gate oxide or silicon nitride was checked.", "levels": "Passed in HSE06 and DD-r²SCAN, and missed in the other two. 55 of 57 were found, and missed by 0.13 eV on average (10% of the gap), and by up to 0.67. DD-r²SCAN's missed by 0.13, HISS's by 0.18 and r²SCAN's by 0.28. Differences within a host missed by 0.14 eV, which is 90% of their mean size, though those over 0.2 eV had the right sign in 93% of pairs. The only three in oxides (Ga₂O₃ and ZnO) were all about 0.4 eV too shallow (34 to 71% of their depth). HSE06's gaps of GaN and AlN are 8% too narrow, and the other hybrids' 5 to 16% too wide. Oxides' gaps may be further off.", "relaxation_energies": "Missed. 20 were too large by 0.17 eV on average (53% of the measured mean), as an offset and not a factor, and the other hybrids' were larger still. In GaN about 0.07 eV of that comes from how the measured ones are defined. Changes within a host were good to 28%, and those over 0.1 eV had the right sign in 96% of pairs. Ten phonon energies were 37% too low, largely as they leave out the ions beyond the cell.", "light": "Missed. All 16 energies were too low, by 0.45 eV on average (17%; DD-r²SCAN's missed by 12% and HISS's by 11%) and by up to 1.3 in ZnO, though changes over 0.2 eV within a host all had the right sign. Ten widths in GaN were within 11% on average, but their order was unreliable.", "cross_sections": "Missed badly. 30 of 44 got a value. The 16 that release under three times their relaxation energy were off by a median factor of 10, and by up to 10⁵. The other 14 were off by a median factor of about 6,000, and by up to 10¹⁰ or more, nearly all too low, as were all 7 at attractive centres.", "barriers": "Missed. The cross-sections' own had a value for only 11, which missed by 0.02 eV on average, or as much as their size. Of the 16 classical barriers on the curves, 8 were under 0.1 eV, and the rest were 0.12 to 2.3 eV. So a high barrier or a small cross-section here doesn't show that the real capture is slow."}, "known_error": "A random sample, of 69 levels of 25 defects, was repeated in HSE06 in a cell about twice as large, at one k-point. In gaps over 2 eV the levels moved by 0.3% of the gap on average, the relaxation energies by 1.5% of their mean and the barriers by 5% of theirs. In narrower gaps those were 1.3%, 7% and 27%, the last mostly in a few cases. Cross-sections typically moved under twofold, but at worst by over 10⁵ (in Ge). By the later, fuller set of those repeats, about one in nine distances between the minima, and one in seven Huang–Rhys factors, moved by 10% or more. Searching 26 crossings in all coordinates changed their barriers by about 20% of their mean, and lowered 5 by over 0.1 eV. In a small cell, VASP's HSE06 repeated 172 sums of the two relaxation energies to 0.3% of their mean in the wider gaps, and to 0.5% in the narrower. In one more it ended in another electronic state, and was 55% higher. A barrier that rests on an extended curve is rough. Searching 47 defects again, with three times the random moves, found a state that was over 0.1 eV lower at 5 of their 154 stable charges (3%), all in oxides.", "definitions": "Q is the mass-weighted distance along the straight line from the higher charge's minimum (x = 0) to the lower's (x = 1). A charge's relaxation energy is its energy at the other's structure above its own minimum. Its phonon energy is from the cell's curvature along Q about that minimum, and its Huang–Rhys factor counts the phonons in its relaxation. A barrier on the curves is the least classical energy at which the two states meet, with the carrier at its band's edge. Tunnelling or a crossing off the line can make a real activation energy far lower, and a repulsive centre's field adds to it. Marcus's is (released − λ)²/4λ, for the mean relaxation energy λ, where the two are within twofold. A capture is inverted if it releases more than the final charge's relaxation energy. Light's energies are vertical ones, between the level and that band's edge. They're given where they lie in the gap and both charges keep the carrier on the defect, and don't show that it glows. A width is at half height, for a Gaussian. It takes one vibration along the line for all those in the cell, and so is narrower than they would give wherever soft and stiff ones both take part. A cross-section is for direct capture by many phonons alone, into one final structure, and is the coefficient over √(3kT/m), with the density-of-states mass. It leaves out capture through excited or hydrogen-like states, other vibrations, Auger capture and light, so a real one can be far larger. The carrier is taken to be in its band, though many oxides trap holes by themselves. A host's atom between the sites, with an empty site beside it, has sometimes just swung aside by about 1 Å, with its bonds whole. A small v is a vacancy.", "notes_with_values_in_HSE06_unless_they_name_another_method": ["In this host HSE06 traps a hole with no defect, about 0.29 eV from its band's edge. So a defect binds one only by as much as its level is deeper than that.", "Some of these results are doubtful; see the notes after them."], "band_gap_eV": {"HSE06": 5.24, "DD-r²SCAN": 6.03, "HISS": 5.89, "r²SCAN": 4.23}, "level_above_valence_band_eV": {"HSE06": 1.92, "DD-r²SCAN": 2.29, "HISS": 2.41, "r²SCAN": 0.98}, "distance_between_the_minima_u½Å": {"HSE06": 12.52, "DD-r²SCAN": 12.28, "HISS": 12.71, "r²SCAN": 10.9}, "longest_move_of_an_atom_Å": {"HSE06": 1.16, "DD-r²SCAN": 1.13, "HISS": 1.15, "r²SCAN": 1.12}, "part_of_each_relaxation_energy_from_ions_beyond_the_cell_eV": 0.31, "states": [{"charge": 2, "net_spin_μB": 0, "structure_in_HSE06": "One O lies between the sites, with 4 La at 2.30 to 2.58 Å and 3 O at 2.85 to 2.88 Å. One Bi lies on a 7-fold site of La, with 6 O at 2.11 to 2.17 Å. A 4-fold site of O is empty, 1.05 Å from the O and 2.68 Å from the Bi. Those two atoms are 3.73 Å apart.", "relaxation_is_a_rough_one_from_an_extended_curve_in": "r²SCAN", "relaxation_energy_eV": {"HSE06": 1.96, "DD-r²SCAN": 2.01, "HISS": 2.23, "r²SCAN": 1.42}, "phonon_energy_meV": {"HSE06": 26, "DD-r²SCAN": 28, "HISS": 29, "r²SCAN": 24}, "Huang_Rhys_factor": {"HSE06": 67.0, "DD-r²SCAN": 67.0, "HISS": 71.0, "r²SCAN": 51.0}}, {"charge": 1, "net_spin_μB": 1, "structure_in_HSE06": "One Bi lies on a 7-fold site of La, with 4 O at 2.13 to 2.14 Å.", "relaxation_energy_eV": {"HSE06": 1.5, "DD-r²SCAN": 1.7, "HISS": 1.8, "r²SCAN": 1.48}, "phonon_energy_meV": {"HSE06": 29, "DD-r²SCAN": 31, "HISS": 33, "r²SCAN": 27}, "Huang_Rhys_factor": {"HSE06": 45.0, "DD-r²SCAN": 49.0, "HISS": 51.0, "r²SCAN": 48.0}}], "electron_capture": {"reaction": "Bi_La(+2) + e⁻ → Bi_La(+1)", "centre": "attractive", "energy_released_eV": {"HSE06": 3.32, "DD-r²SCAN": 3.75, "HISS": 3.48, "r²SCAN": 3.25}, "Marcus's_barrier_eV": {"HSE06": 0.36, "DD-r²SCAN": 0.48, "HISS": 0.26, "r²SCAN": 0.56}, "emitted_light_eV": {"HSE06": 1.82, "DD-r²SCAN": 2.05, "HISS": 1.68, "r²SCAN": 1.77}, "its_width_at_0_K_eV": {"HSE06": 0.42, "DD-r²SCAN": 0.43, "HISS": 0.43, "r²SCAN": 0.42}, "absorbed_light_that_frees_the_carrier_eV": {"DD-r²SCAN": 5.76, "HISS": 5.71}, "doubts_on_the_cross_section": "The coupling along the line is very weak, as it is where symmetry forbids it, so other vibrations, or a band just past the edge, may carry the capture. An attractive centre often captures much faster through its hydrogen-like states.", "direct_multiphonon_cross_section_at_300_K_cm²": {"HSE06": "under 1e-24", "DD-r²SCAN": "under 1e-24", "HISS": 2.1e-24, "r²SCAN": "under 1e-24"}, "in_HSE06": {"coupling_eV_per_u½Å": 0.0007, "coupling_taken_at": "Bi_La(+1)", "Sommerfeld_factor_at_300_K": 13.0}}, "hole_capture": {"reaction": "Bi_La(+1) + h⁺ → Bi_La(+2)", "centre": "repulsive", "energy_released_eV": {"HSE06": 1.92, "DD-r²SCAN": 2.29, "HISS": 2.41, "r²SCAN": 0.98}, "barrier_rests_on_an_extended_curve_in": "r²SCAN", "barrier_on_the_curves_eV": {"HSE06": 0.0, "DD-r²SCAN": 0.06, "HISS": 0.02}, "Marcus's_barrier_eV": {"HSE06": 0.01, "DD-r²SCAN": 0.03, "HISS": 0.02, "r²SCAN": 0.04}, "emitted_light_eV": {"DD-r²SCAN": 0.27, "HISS": 0.18}, "absorbed_light_that_frees_the_carrier_eV": {"HSE06": 3.42, "DD-r²SCAN": 3.98, "HISS": 4.22, "r²SCAN": 2.46}, "direct_multiphonon_cross_section_at_300_K_cm²": {"HSE06": 1.8e-16, "DD-r²SCAN": 3.7e-17, "HISS": 8e-17, "r²SCAN": 1.6e-18}, "its_range_among_the_hybrids_in_decades": 0.7, "in_HSE06": {"coupling_eV_per_u½Å": 0.0031, "coupling_taken_at": "Bi_La(+2)", "Sommerfeld_factor_at_300_K": 0.02, "coefficient_at_300_K_cm³_per_s": 1.4e-09, "cross_section_cm²": {"150 K": 5.6e-17, "450 K": 2.6e-16}, "its_activation_energy_near_300_K_eV": 0.03}}, "agreement_between_methods": {"the_level_lies": {"in the gap's lower half": "HSE06, DD-r²SCAN, HISS and r²SCAN"}, "the_lower_barrier_on_the_curves_is": {"the hole's": "HSE06, DD-r²SCAN, HISS and r²SCAN"}, "the_electron's_capture_is": {"inverted": "HSE06, DD-r²SCAN, HISS and r²SCAN"}, "the_hole's_capture_is": {"not inverted": "HSE06 and r²SCAN", "inverted": "DD-r²SCAN and HISS"}, "range_of_λ_among_the_hybrids_as_percent_of_its_mean": 15}, "atoms_in_HSE06": {"orbital_that_takes_the_carrier": "By Löwdin's projections at x = 0.5 and one k-point, which can make like atoms differ, it has 23% on Bi1 (mostly s), 11% on O2 (mostly p), 10% on O5 (mostly p), 10% on O3 (mostly p), 10% on O4 (mostly p) and 10% on O6 (mostly p), and 2% on the half of the atoms that is furthest from the defect.", "bonds_and_near_distances_that_change_most_Å_from_+2_to_+1": ["O1–Bi1 3.730 → 2.140", "O1–La4 2.576 → 3.825", "O7–Bi1 2.169 → 3.058", "O6–Bi1 2.169 → 3.058", "O5–Bi1 2.167 → 2.963", "La5–O5 3.348 → 2.571"], "columns": "atom | place at x = 0, in Å from the defect's middle | move to x = 1, in Å | moments at x = 0 and 1, in μB | Bader charges likewise", "nearest_atoms": ["Bi1 | 0.00 0.01 2.14 | 0.00 0.01 -0.43 | 0.00 0.18 | 2.56 2.08", "O5 | 0.00 1.83 3.30 | 0.00 0.56 0.19 | 0.00 0.08 | -1.33 -1.42", "O6 | 1.58 -0.89 3.32 | 0.56 -0.33 0.18 | 0.00 0.05 | -1.33 -1.43", "O7 | -1.58 -0.89 3.32 | -0.56 -0.33 0.18 | 0.00 0.05 | -1.33 -1.43", "La1 | 0.00 -2.29 -1.30 | 0.00 0.01 0.05 | 0.00 0.00 | 2.15 2.15", "La2 | -2.00 1.13 -1.31 | 0.02 0.01 0.06 | 0.00 0.00 | 2.15 2.15", "La3 | 2.00 1.13 -1.31 | -0.02 0.01 0.06 | 0.00 0.00 | 2.15 2.15", "La4 | 0.00 0.11 -4.17 | 0.00 -0.12 -0.09 | 0.00 0.00 | 2.15 2.13", "O8 | 0.00 2.58 -2.80 | 0.00 -0.37 0.13 | 0.00 0.00 | -1.44 -1.47", "La5 | 0.00 4.72 4.99 | 0.00 -0.21 -0.05 | 0.00 0.00 | 2.13 2.14"]}, "curves_in_HSE06": {"columns": "x | Q in u½Å | the cell's energy in eV above its own minimum, of Bi_La(+2) | of Bi_La(+1). Brackets mark a point that the curve leaves out, as one charge's electrons are changing their state there or before it, and a dash one that wasn't obtained.", "points": ["-0.35 | -4.33 | 2.656 | 5.322", "-0.27 | -3.42 | 1.448 | 3.873", "-0.20 | -2.45 | 0.640 | 2.749", "-0.12 | -1.55 | 0.227 | 2.012", "0.00 | 0.00 | 0.000 | 1.193", "0.10 | 1.25 | 0.100 | 0.823", "0.20 | 2.50 | 0.337 | 0.618", "0.30 | 3.76 | 0.638 | 0.517", "0.40 | 5.01 | 0.952 | 0.472", "0.50 | 6.26 | 1.236 | 0.446", "0.60 | 7.51 | 1.458 | 0.410", "0.70 | 8.76 | 1.593 | 0.337", "0.80 | 10.02 | 1.639 | 0.219", "0.90 | 11.27 | 1.630 | 0.079", "1.00 | 12.52 | 1.654 | 0.000", "1.15 | 14.36 | 2.183 | 0.418", "1.17 | 14.66 | 2.390 | 0.612", "1.23 | 15.45 | 3.264 | 1.456"]}, "host_crystal": {"primitive_cell_Å": ["3.9352 0.0000 0.0000", "-1.9676 3.4080 0.0000", "0.0000 0.0000 6.1270"], "supercell_matrix": [[2, 4, 0], [2, -2, 0], [-1, -2, -2]], "nearest_image_Å": 13.6, "means_over_directions_in_r²SCAN": {"optical_permittivity": 4.45, "static_permittivity": 26.2, "mean_longitudinal_optical_phonon_meV": 64}, "masses_of_one_band_and_valley_in_HSE06": {"electron": {"density_of_states": 1.0, "harmonic_mean": 1.0}, "hole": {"density_of_states": 2.3, "harmonic_mean": 1.9}}}, "notes_on_the_results": {"notes_with_values_in_HSE06_unless_they_name_another_method": ["Bi_La(+1) is never the lowest charge (a negative U), by at least 0.54 eV: +2 and 0 are equal at 1.38 eV from the valence band's edge.", "When the lowest Bi_La(+2) was given an electron, it relaxed to a state 0.06 eV above the lowest Bi_La(+1).", "In HSE06, DD-r²SCAN, HISS and r²SCAN an atom moves by over 0.6 Å, so one straight vibration describes the change only roughly."]}, "run_times": ["HSE06 relaxation and search for lower electronic states in our DFT code, 4 runs (120 atoms): 21 to 28 s each on one H100.", "HSE06 in our DFT code: both charges' relaxations, the points of both curves, and the searches for lower electronic states (120 atoms): 247 s on one H100.", "HSE06 relaxation of the perfect supercell, and band edges in the primitive cell, in our DFT code (120 atoms): 19 s on one H200.", "HSE06 electron–phonon couplings with the band edges in our DFT code (120 atoms): 192 s on one H100.", "DD-r²SCAN in our DFT code: both charges' relaxations, the points of both curves, and the searches for lower electronic states (120 atoms): 311 s on one H100.", "DD-r²SCAN relaxation of the perfect supercell, and band edges in the primitive cell, in our DFT code (120 atoms): 19 s on one H200.", "HISS in our DFT code: both charges' relaxations, the points of both curves, and the searches for lower electronic states (120 atoms): 294 s on one H100.", "HISS relaxation of the perfect supercell, and band edges in the primitive cell, in our DFT code (120 atoms): 31 s on one H200.", "r²SCAN in our DFT code: both charges' relaxations, the points of both curves, and the searches for lower electronic states (120 atoms): 1,549 s on 32 vCPUs (AMD EPYC 9755).", "r²SCAN relaxation of the perfect supercell, and band edges in the primitive cell, in our DFT code (120 atoms): 18 s on 32 vCPUs (AMD EPYC)."]}